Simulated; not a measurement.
{"formula": "CdBeS2", "space_group": "Pna2_1", "property": "point defect", "of": {"defect": "interstitial Cd"}, "method": {"name": "r²SCAN supercell at one k-point, searched from several starting structures in PBEsol, corrected for its size, and set against HSE06's band edges", "program": "VASP 6.6.1, with our DFT code for the band edges and the permittivity, and pydefect 0.10.1 for the correction"}, "notes": ["Charges from +2 to −2 were calculated, in a supercell of 64 atoms whose images lie 11.8 Å apart. There, at one mean-value k-point, away from Γ, VASP relaxed eleven defect structures with PBEsol, and then, with r²SCAN, the best at each charge that the defect held. A relaxation stops, often at its first step in the second functional, once it is predicted to gain under 4 meV more in the first or 8 meV in the second, and that gain is counted. One that runs out of steps may have up to 50 meV left. The size correction (after Kumagai and Oba) uses a static permittivity of 8.5 to 9.1 by axis.", "The remaining notes are on the crystal's structure and ground state.", "The gap in r²SCAN is typically 20 to 30% too narrow, by our tests."], "caution": "Some of these results are doubtful; see the notes after them.", "values": {"host_band_gap_eV": 3.6, "stable_charges": [2, 1, 0, -1, -2], "transition_levels": [{"charges": "+2/+1", "above_valence_band_eV": 2.48, "below_conduction_band_eV": 1.12}, {"charges": "+1/0", "above_valence_band_eV": 2.7, "below_conduction_band_eV": 0.89}, {"charges": "0/-1", "above_valence_band_eV": 3.09, "below_conduction_band_eV": 0.51}, {"charges": "-1/-2", "above_valence_band_eV": 3.36, "below_conduction_band_eV": 0.24}], "formation_energy_with_fermi_level_at_valence_band_top_eV": {"+2": -0.74, "+1": 1.74, "0": 4.44, "-1": 7.53, "-2": 10.89}, "formation_energy_with_fermi_level_in_mid_gap_eV": 2.86, "growth_for_these_energies": {"favours_the_defect": "most", "chemical_potentials_from_elements_at_0_K_eV": {"Cd": 0.0}, "in_equilibrium_with": ["the phases into which the crystal would decompose, in its place", "elemental Cd"]}, "opposite_growth": {"chemical_potentials_from_elements_at_0_K_eV": {"Cd": -1.62}, "in_equilibrium_with": ["the phases into which the crystal would decompose, in its place", "elemental S", "solid CdS from the Materials Project"], "adds_to_formation_energy_eV": 1.62}, "unpaired_electrons": {"+2": 0, "+1": 1, "0": 0, "-1": 1, "-2": 0}, "capture_of_a_carrier": {"charge_before": 1, "captures": "hole", "zero_phonon_line_eV": 2.48, "relaxation_energy_eV": 0.52, "mean_phonon_energy_meV": 41, "huang_rhys_factor": 12.7, "classical_barrier_to_nonradiative_capture_eV": 1.84, "emission_peak_if_radiative_eV": 1.96, "emission_width_at_300_K_eV": 0.42}}, "structure": {"cell": {"a": 6.443, "b": 7.657, "c": 6.196}, "sites": [["Cd", "4a", 0.0892, 0.1223, 0], ["Be", "4a", 0.0707, 0.6257, 0.0008], ["S", "4a", 0.0502, 0.596, 0.6592], ["S", "4a", 0.1111, 0.1543, 0.5927]], "relaxed_in": "r²SCAN", "starting_structure": "a calculated one from the Alexandria database"}, "ground_state": {"method": "r²SCAN", "program": "our DFT code", "energy_above_hull_meV_per_atom": 31, "magnetic_order": "none"}, "notes_on_the_results": {"notes": ["Aligned by the mean electrostatic potential, HSE06's valence-band top lies 0.41 eV below r²SCAN's, and its conduction-band bottom 0.13 eV above r²SCAN's, whose gap is 3.05 eV with the supercell's settings. Unless it is said below, a deep level stays put while those edges move, so its depth changes by that edge's shift.", "At a charge of +2, it has 5 S at 2.53 to 2.74 Å, 2 Be at 2.60 to 2.76 Å and 2 Cd at 2.77 to 3.01 Å. At a charge of +1, with one unpaired electron and 48% of the atoms' spin on one Cd and one S, it has 5 S at 2.55 to 2.86 Å, 2 Be at 2.59 to 2.76 Å and 2 Cd at 2.68 to 2.85 Å. At a charge of 0, it has 5 S at 2.58 to 3.03 Å, 3 Be at 2.61 to 3.13 Å and 3 Cd at 2.63 to 3.00 Å. At a charge of −1, with one unpaired electron and 66% of the atoms' spin on three Cd and two S, it has 1 Be at 2.53 Å, 3 Cd at 2.59 to 3.15 Å and 3 S at 2.67 to 2.84 Å, and one S atom has moved 1.2 Å away from it. At a charge of −2, it has 1 Be at 2.55 Å, 3 Cd at 2.59 to 3.14 Å and 3 S at 2.74 to 2.86 Å, and one S atom has moved 1.2 Å away from it.", "These energies put the crystal 31 meV per atom above its competing phases of other formulas, so it is taken as level with them, which narrows the chemical potentials' range or fixes them.", "At a charge of +1 the defect can capture a hole from the valence-band top, which frees 2.48 eV. The atoms then move, by 3.1 amu^½ Å in mass-weighted distance, and give 0.52 eV to phonons, so the emission peaks at 1.96 eV. Of that relaxation, 0.14 eV is the correction for the cell's size, mostly for the ions' polarisation beyond it. The motion and its forces are only those within the cell. By the forces that set off that motion, the phonons' mean energy is 41 meV, and so the Huang–Rhys factor is 13. That makes the band 0.34 eV wide at half its height in the cold, and 0.42 eV at 300 K. The two states' parabolas cross 1.8 eV up, which is the classical barrier to capture without light. Any error in HSE06's gap passes into these energies. Stiff modes rule the phonons' mean energy, so the Huang–Rhys factor is a lower bound. In our tests in GaN, this method's emission peaks were 0.15 to 0.9 eV too low.", "That near the conduction-band bottom, and at so high a charge, (−1/−2) may not lie in the gap at all, given the error of the correction for the cell's size.", "With the Fermi level less than 0.37 eV above the valence-band top its energy is below zero, so it would form until it had pushed the Fermi level back.", "The charge +1 is stable by only 0.11 eV, which is within this method's error, so it may not be stable at all. Each charge's spin was chosen at a k-point that splits degenerate levels, and in PBEsol unless another came close there, so a higher one may be the true one. Only its likeliest places were calculated, so a lower one may have been missed. Only the nearest neighbours are listed, so longer bonds may be left out. HSE06 often makes so wide a gap too narrow, by a few tenths of an eV or, in the widest, by over 2 eV, so levels may lie further from one edge or both than is given, and one just inside the true gap may be missed. The edges' error also passes into the formation energies of charged states, and of those with a shallow or localised carrier."], "on_the_method": {"known_error": "This sort of defect wasn't checked systematically, but donors' levels deeper than 0.1 eV were 0.4 eV from measured ones on average, and anion vacancies' 0.6 eV; formation energies were 0.5 eV off for Schottky and Frenkel pairs, nearly all in halides, and a like calculation of neutral oxygen vacancies was 0.8 eV off."}}, "run_times": {"this_property": ["Our DFT code, r²SCAN single point (16 atoms, 36 k-points): 12 s on 4 vCPUs (AMD EPYC).", "Our DFT code, HSE06 single point (16 atoms, 3×3×3 k-mesh): 41 s on 16 vCPUs (AMD EPYC).", "Our DFT code, r²SCAN single point with band energies (16 atoms, 64 k-points, bands at 4 k-points): 17 s on 4 vCPUs (AMD EPYC).", "Our DFT code, r²SCAN DFPT Γ-point phonons, permittivity and Born charges with their ground state (16 atoms, 36 k-points, further k-points of its own for the field's response): 2.8 min on 4 vCPUs (Intel Xeon 6975P-C).", "pydefect, finite-size charge corrections, 15 runs: 2 to 3 s each on 4 vCPUs (AMD EPYC), summing to 31 s.", "Its runs, timed or not, include those on the perfect crystal, and any on an element, but not those behind its hull of competing phases."]}}